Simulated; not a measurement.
{"formula": "KBO2", "space_group": "R-3c", "property": "relaxed structure and ground state", "method": {"name": "r²SCAN+rVV10", "program": "dft", "in_general": "The crystal is relaxed with density functional theory in a plane-wave PAW code, using r²SCAN+rVV10, with spin. That is r²SCAN, a meta-GGA functional, with the nonlocal rVV10 term for dispersion forces. DFT starts from a learned potential's guess (PET-MAD or PET-OMat) where that lies near the starting structure, and from the starting structure too where the guess goes far. A few collinear magnetic orders are tried wherever a moment survives, and the relaxation keeps the starting symmetry unless such an order lowers it. All this is at 0 K, for perfectly ordered crystals, without zero-point energy, spin–orbit coupling or a Hubbard U."}, "values": {"volume_Å3_per_atom": 13.78, "density_g_per_cm3": 2.47, "formation_energy_eV_per_atom": -2.499, "cohesive_energy_eV_per_atom": 5.73, "band_gap_eV": 4.82, "least_direct_gap_eV": 4.82, "magnetic_order": "none"}, "structure": {"cell": {"a": 12.722, "c": 7.08}, "sites": [["K", "18e", 0.4392, 0, 0.25], ["B", "18e", 0.1135, 0, 0.25], ["O", "18e", 0.2168, 0, 0.25], ["O", "18e", 0.8914, 0, 0.25]], "relaxed_in": "r²SCAN+rVV10", "starting_structure": "a measured one from the Crystallography Open Database", "before_relaxation": {"space_group": "R-3c", "cell": {"a": 12.76, "c": 7.34}, "sites": [["K", "18e", 0.4387, 0, 0.25], ["B", "18e", 0.1111, 0, 0.25], ["O", "18e", 0.2157, 0, 0.25], ["O", "18e", 0.8916, 0, 0.25]]}}, "measured": ["Measured at an unlisted temperature: a = 12.760 Å and c = 7.340 Å (Schneider and Carpenter, Acta Crystallographica B 26, 1189, 1970; COD 2106433). The relaxed volume is 4.1% smaller. In the measured cell, the relaxed fractional coordinates put every atom within 0.04 Å of its measured place."], "notes_on_the_results": {"notes": ["Relaxed KBO₂: space group R-3c, 24 atoms in the primitive cell, 13.78 Å³ per atom, 2.47 g/cm³", "Neighbours: K has 7 O at 2.74 to 2.83 Å. B has 3 O (1 at 1.31 and 2 at 1.41 Å). O1 has 1 B at 1.31 Å and 5 K (2 at 2.75, 2 at 2.77 and 1 at 2.83 Å). O2 has 2 B at 1.41 Å (124° apart) and 2 K at 2.74 Å. The shortest K–B distance is 3.08 Å and K–K 3.32 Å.", "Formation energy: −2.499 eV per atom, from bcc K (space group Im-3m), α-rhombohedral B (space group R-3m) and O₂ molecules.", "Cohesive energy: 5.73 eV per atom, from free atoms. The elements' own are K 0.92, B 6.30, O 2.85.", "Magnetism: no moments survive from a start with parallel spins.", "Band gap (r²SCAN+rVV10): 4.82 eV, direct, at Γ."]}, "run_times": {"this_calculation": ["r²SCAN+rVV10 single point (24 atoms, 28 k-points, spin-polarised): 16 s on 4 vCPUs (AMD EPYC).", "r²SCAN+rVV10 single point (24 atoms, 135 k-points): 6 s on 16 vCPUs (AMD EPYC).", "r²SCAN+rVV10 relaxation (24 atoms, 28 k-points, 7 steps): 14 s on 16 vCPUs (AMD EPYC).", "r²SCAN+rVV10 single point with band energies (24 atoms, 28 k-points, bands at 44 k-points): 6 s on 16 vCPUs (AMD EPYC).", "r²SCAN+rVV10 single point with band energies (24 atoms, 28 k-points, bands at 3 k-points): 9 s on 4 vCPUs (AMD EPYC).", "Together these used 8.6 vCPU-minutes."]}}